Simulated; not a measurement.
{"formula": "Ba2Pt", "space_group": "Fm-3m", "property": "orbital make-up of the electronic states", "method": {"name": "r²SCAN, with Löwdin's projections of the states", "program": "our DFT code", "known_error": "In our tests on 61 crystals, our DFT code and VASP agreed within 0.05 eV on a centre and 1 point on a share nine times in ten, but another choice of orbitals often changes a share by 10 to 60% of itself, and typically moves a centre by 0.1 eV, or by 0.3 for an early metal's d and 0.7 for a metal's p."}, "notes": ["Our DFT code projects the states on free atoms' orbitals, made orthogonal by Löwdin's method, and our own script averages over energy, so counts and shares are approximate.", "A shell's centre is the mean energy of the middle 80% of its filled states, over all its element's atoms, and its marks are the means around their 10% and 90% points. Its count includes its share of the bonds, so a formally empty shell has one too.", "Energies are from the Fermi level, and states are counted down to −12 eV, or −17 for Ba 5p. A shell may have gaps between its marks, so its centre is a mean and needn't be a level. Weight in a distant band can pull a mark far out, and the centre too.", "Densities of states are of both spins, and are converged to about 5%, except beside narrow peaks and in dips. Those at the Fermi level are averaged over about 0.1 eV, so beside a steep edge they take in its tail.", "The rest of the states lies in shells that aren't named, such as most elements' outer s, or in no orbital, as between the atoms. Most metals' empty p shells aren't projected on, so their neighbours' counts and shares take in part of that weight.", "The empty d shell of Ba is projected on for the shares, and not for the counts.", "The d shell of Ba is wide enough to take in part of the neighbours' states, so its weight at the Fermi level can be too high.", "These states are calculated without spin–orbit coupling, which would split Ba 5p and Pt 5d."], "values": {"filled_shells": {"Ba 5p": {"electrons_per_atom": 6.0, "centre_eV": -14.27, "lower_mark_eV": -14.7, "upper_mark_eV": -13.8}, "Pt 5d": {"electrons_per_atom": 9.5, "centre_eV": -2.86, "lower_mark_eV": -3.0, "upper_mark_eV": -2.7}}, "states_at_the_fermi_level_per_eV_per_atom": 0.57, "mean_states_per_eV_per_atom_in_ranges_from_the_fermi_level": {"−1.5 to 0 eV": 0.44, "−0.3 to 0 eV": 0.64, "0 to 0.3 eV": 0.5, "0 to 1.5 eV": 0.99}, "shares_at_the_fermi_level_percent": {"Ba 5d": 68, "Pt 5d": 5, "the rest": 27}, "states_at_the_fermi_level_per_eV_per_atom_of_its_element": {"Ba 5d": 0.58, "Pt 5d": 0.082}}, "structure": {"cell": {"a": 7.66}, "sites": [["Ba", "8c", 0.25, 0.25, 0.25], ["Pt", "4a", 0, 0, 0]], "relaxed_in": "r²SCAN", "starting_structure": "a calculated one from the Alexandria database"}, "ground_state": {"method": "r²SCAN", "program": "our DFT code", "energy_above_hull_meV_per_atom": 36, "magnetic_order": "none"}, "notes_on_the_results": {"notes": ["Within 1.5 eV of the Fermi level the density of states, per eV and atom and averaged over about 0.1 eV, is highest (1.61) at +0.75 eV. Unaveraged, it is under 0.002, as in a gap or a very light band, from about −2.52 to −1.17 eV.", "The remaining notes are on the crystal's structure and ground state.", "The crystal lies 36 meV per atom above another structure of this formula, one from Alexandria in space group R-3m."]}, "run_times": {"this_property": ["Our DFT code, r²SCAN single point with density of states, 2 runs (3 atoms, 8×8×8 k-mesh, 15×15×15 k-mesh for the density of states): 7 s each on 4 vCPUs (AMD EPYC).", "Of these, the runs added for the analysis of the shells (methods run: r²SCAN) used 28 vCPU-seconds.", "Of these, the runs added for the analysis of the Fermi level (methods run: r²SCAN) used 28 vCPU-seconds.", "A calculation may also rest on runs that weren't added for it."]}}